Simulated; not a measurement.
{"formula": "Co2MnSi", "space_group": "Fm-3m", "property": "dilute substitutional solute", "of": {"solute": "Ir"}, "method": {"name": "r²SCAN supercell, relaxed in a fixed cell and corrected for its strain", "program": "dft", "known_error": "In pure non-magnetic metals, plain r²SCAN missed 22 measured heats of solution by 0.13 eV on average and up to 0.5, 32 changes of volume by 0.6 Å³ and up to 3.8, with transition metals' the worst, and 18 bindings with a vacancy by 0.07 eV and up to 0.2, and all three heats at saturation were 0.3 to 0.7 eV too high; no compound was checked; no magnet was checked in this functional."}, "notes": ["Those differ slightly, which adds to the error of any difference between the runs, and can by itself fail a check.", "One atom of Ir took the place of one of Co or Si or Mn in a ferromagnetic supercell of 64 atoms that repeats every 9.7 Å, and the atoms were relaxed in the fixed cell. Each of three unlike sites was calculated.", "No site between the atoms was calculated. Each relaxation kept its starting symmetry, so a lower form with less would have been missed. Zero-point motion and the entropy of vibrations are left out.", "The remaining notes are on the crystal's structure and ground state.", "r²SCAN can give a metal moments that are too large, or that the real one lacks, and can choose the wrong order."], "structure": {"cell": {"a": 5.584}, "sites": [["Co", "8c", 0.25, 0.25, 0.25], ["Mn", "4a", 0, 0, 0], ["Si", "4b", 0.5, 0.5, 0.5]], "relaxed_in": "r²SCAN", "starting_structure": "a calculated one from the Materials Project"}, "values": {"replaces": "Co", "heat_of_solution_from_its_element_eV": -0.72, "chemical_potential_of_the_replaced_atom_for_that_heat_from_its_element_eV": -0.57, "heat_of_solution_at_saturation_eV": 0.16, "change_of_volume_Å3_per_solute_atom": 6.3, "solute_moment_μB": 0.1}, "ground_state": {"method": "r²SCAN", "program": "dft", "energy_above_hull_meV_per_atom": 0, "magnetic_order": "ferromagnetic"}, "notes_on_the_results": {"notes": ["Its heat of solution on Co is −0.72 eV, counted from fcc Ir (space group Fm-3m), so dissolving it gives off heat. That is for the growth of the host that favours the solute most, with a chemical potential, counted from the element at 0 K, of −0.57 eV for Co, in equilibrium with solid MnCoSi from the Materials Project. It would be 0.68 eV on Si and 0.84 eV on Mn, in the growth that favours each. So those differences aren't site preferences. In a growth in which the host is poorest in Co, the Ir prefers the site of Co to that of Mn by 2.13 eV. In a growth in which the host is poorest in Si, the Ir prefers the site of Co to that of Si by 0.83 eV. In a growth in which the host is poorest in Mn, the Ir prefers the site of Co to that of Mn by 0.98 eV. At saturation the heat on Co is 0.16 eV, with chemical potentials, counted from the elements at 0 K, of −0.31 eV for Ir and 0.00 eV for Co, in equilibrium with solid MnCoIrSi from our own calculations. That heat depends on how stable solid MnCoIrSi really is, for which only a predicted structure was used. The higher that is, the less dissolves.", "Relaxing moves the nearest atoms: 4 Mn by 0.08 Å outwards on average; 4 Si by 0.05 Å outwards on average; 6 Co by under 0.01 Å on average. By the cell's stress and the host's bulk modulus, each atom of Ir would swell the crystal by 6.3 Å³, or 58% of a mean atom's volume. For the fixed cell's strain, 0.03 eV has been taken off its energy there. The Ir has a moment of 0.13 μB, along the host's. It leaves the crystal's net moment as it is."]}, "run_times": {"this_property": ["Choice of a supercell: 2 s on 16 vCPUs (Intel Xeon).", "r²SCAN single point, 3 runs (4 atoms, 3,456 k-points, spin-polarised): 6 to 8 s each on 4 vCPUs (AMD EPYC), summing to 21 s.", "r²SCAN single point, 7 runs (64 atoms, spin-polarised): from 24 s (3×3×3 k-mesh) to 2.1 min (6×6×6 k-mesh) on 16 vCPUs (AMD EPYC), summing to 7.7 min.", "r²SCAN relaxation in a fixed cell, 6 runs (64 atoms, 3×3×3 k-mesh, spin-polarised): from 32 s (4 steps) to 71 s (5 steps) on 16 vCPUs (AMD EPYC), summing to 4.6 min.", "r²SCAN single point, 2 runs (64 atoms, 3×3×3 k-mesh, spin-polarised): 57 to 59 s each on 16 vCPUs (AMD EPYC).", "Together these used 3.8 vCPU-hours.", "Its runs, timed or not, include those on the perfect crystal, but not any shared ones behind its elements' energies and its competing phases."]}}